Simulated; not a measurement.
{"material": "amorphous SiO₂/largely crystalline HfO₂ with an oxide layer of 50% Ga and 50% Sr", "family": "dipole layers between amorphous silica and largely crystalline hafnia", "design": {"dopant": "Sr", "codopant": "Ga", "share": 50}, "added_cations_1e14_per_cm2": {"Ga": 3.63, "Sr": 3.63}, "method": "Learned potentials made this structure. NEP89 quenched the two films, and PET-MAD relaxed them, and then, with every mass set to 25 u, melted the middle of the stack at 5000 K, held it at 3200 K for 4.5 ps, cooled it to 1400 K in 9 ps and then to 100 K, and relaxed it. r²SCAN at 500 eV (PAW, Γ point, dipole correction) then relaxed it for up to 12 steps, towards 0.12 eV/Å. Atoms tagged 0 stayed where the potentials put them, and those tagged 2 moved as one body. The undoped stacks' and crystalline oxides' values were calculated beforehand in the DFT code, with the same PAW files. A threshold shift is the vacuum step of a blank, which is the same stack with a layer of HfO₂, less this stack's.", "check_against_measurements": "This method missed its check: for six elements, differences between mean shifts were 0.32 V off, where 0.25 was allowed and predicting no change gives 0.44. That supports a large change's direction, and not its size. The other quantities are unchecked. No measured shift was compared for Ga. Measured with Sr alone, in other stacks: the most negative of five caps of unknown dose (Kirsch et al., Applied Physics Letters, 2008), whose shifts were 0.25 to 0.6 V in size (Sivasubramani et al., VLSI Symposium 2007).", "limits": "There is no silicon channel, gate metal or fixed charge, and the layer was put at the interface by hand. The potentials have no explicit long-range electrostatics. PET-MAD's energies favour large dipoles more than r²SCAN's do, so it probably exaggerates differences between layers. The slab's free faces can set its gap. The melt's height is fixed by an assumed volume for each oxide, which the added thickness mostly repeats.", "note": "This is one small glass. Its step scatters from glass to glass by 0.6 to 1.2 V, depending on the layer, so only the mean of many is a prediction. A state's shares are as the DFT code divides it among the atoms, and another division would give other shares.", "zero_of_the_shifts": "The blank only adds HfO₂ to HfO₂, which should shift nothing, yet its vacuum step lies 0.26 ± 0.05 V from that of the stack with no layer, for an unknown cause. So the zero of these shifts is unsure by about that much, and those from the blank were mostly more negative than the measured ones.", "threshold_shift_of_all_cells_V": {"mean": -0.615, "standard_error": 0.08, "cells": 128, "mean_from_the_stack_with_no_layer": -0.35}, "r2SCAN": {"vacuum_step_hafnia_less_silica_eV": -0.138, "slab_gap_eV": 3.925, "highest_filled_state_shares": {"O": 0.95, "Si": 0.0, "Hf": 0.03, "Sr": 0.0, "Ga": 0.02}, "lowest_empty_state_shares": {"O": 0.64, "Si": 0.15, "Hf": 0.06, "Sr": 0.06, "Ga": 0.09}, "threshold_shift_V": -1.355, "largest_force_left_eV_per_angstrom": 0.089, "dopants": {"Ga": {"effective_coordination_number": 4.13, "oxygen_bond_angstrom": 1.88, "share_of_its_oxygens_on_Si": 0.29, "share_of_its_oxygens_on_Hf": 0.76}, "Sr": {"effective_coordination_number": 4.6, "oxygen_bond_angstrom": 2.519, "share_of_its_oxygens_on_Si": 0.61, "share_of_its_oxygens_on_Hf": 0.44}}, "Si_O_Si_bridges": 43, "oxygens_on_one_Si": 10, "O_O_bonds": 0}, "HSE06_on_that_structure": {"vacuum_step_hafnia_less_silica_eV": -0.257, "slab_gap_eV": 4.976}, "structure_from_the_learned_potentials": {"cell_angstrom": [10.5, 10.5, 29.0], "elements": "O Si Si O O Si Si O O Si O O Si O O O O O Si O O O O O O O O O Si O O Si O O O Si Si O O O Si O O O Si O O Si O O Si Si Si O Si O O O O Si O O Si Si Si O Si Si O O O O Hf Hf O Hf Hf O O O Hf Hf O O O O O O O O O O Hf O O O Hf Hf Hf O O O O O O Hf O Hf O O O O O O O O O Hf Hf Hf O O O Hf O O O Hf O O Hf Hf Hf O O Hf O O Hf O O Hf O Hf O O O O O O O Sr O Sr O Sr Ga Ga Ga Sr Ga O", "tags": "100010111110100100110000101010101110111100001000010111000110101000100110121112112212122212122221121221112221121211222221211111121211212222111122111111111111111111", "positions_angstrom": [[0.606, 10.479, 10.326], [2.773, 7.508, 6.368], [5.548, 6.995, 7.172], [3.584, 1.217, 8.113], [4.616, 1.006, 13.132], [3.217, 6.475, 8.878], [10.214, 4.943, 10.876], [2.452, 2.615, 10.026], [3.356, 0.186, 10.351], [2.591, 7.448, 11.893], [7.989, 2.469, 9.682], [2.497, 7.604, 7.967], [3.166, 1.72, 13.204], [8.548, 8.969, 6.21], [0.393, 4.509, 6.947], [9.347, 8.934, 11.875], [6.854, 7.806, 7.684], [10.115, 5.268, 9.31], [3.648, 1.576, 9.64], [3.697, 7.01, 12.936], [9.142, 8.653, 8.78], [6.147, 5.694, 6.41], [2.276, 0.732, 5.98], [8.913, 0.657, 7.747], [1.289, 4.64, 11.226], [10.33, 0.14, 5.603], [1.884, 0.965, 12.408], [8.212, 4.478, 7.654], [2.013, 10.398, 11.185], [4.796, 1.503, 5.83], [9.296, 3.743, 11.439], [2.027, 4.667, 6.9], [2.944, 6.909, 10.404], [2.472, 9.079, 11.973], [5.051, 2.239, 10.117], [0.05, 9.358, 9.201], [5.363, 3.822, 9.869], [6.226, 10.176, 19.911], [6.789, 8.285, 11.442], [10.081, 6.863, 16.17], [6.69, 4.342, 7.111], [7.545, 0.778, 5.487], [4.416, 7.71, 6.216], [2.776, 3.269, 6.491], [7.729, 9.542, 11.5], [5.593, 3.934, 8.253], [2.401, 5.958, 5.932], [9.656, 5.201, 7.762], [9.346, 6.672, 7.151], [7.584, 10.418, 12.895], [8.824, 0.057, 6.215], [2.683, 3.817, 11.098], [10.296, 7.657, 11.484], [0.531, 8.036, 10.074], [1.202, 10.078, 6.308], [2.55, 5.073, 8.388], [4.798, 6.534, 8.532], [9.469, 6.26, 11.502], [4.06, 4.586, 10.526], [6.364, 1.635, 6.244], [6.644, 4.306, 10.774], [6.475, 1.238, 7.826], [7.805, 3.151, 11.171], [3.366, 1.736, 6.597], [7.773, 1.135, 8.809], [0.888, 9.844, 7.898], [0.712, 8.04, 16.258], [8.456, 7.984, 7.476], [6.737, 3.186, 5.999], [0.979, 8.982, 15.01], [1.049, 7.181, 12.418], [1.851, 8.677, 5.714], [3.015, 6.318, 18.227], [4.568, 2.409, 23.087], [7.055, 6.288, 17.082], [8.251, 2.929, 19.373], [0.639, 8.12, 19.508], [2.817, 1.261, 23.512], [2.609, 1.654, 14.696], [0.65, 3.908, 15.473], [2.815, 10.327, 21.984], [6.321, 10.325, 21.982], [2.069, 7.018, 16.404], [4.568, 3.662, 21.506], [4.536, 10.436, 17.821], [6.32, 8.952, 23.452], [9.818, 8.951, 23.464], [8.079, 8.914, 21.501], [4.419, 7.81, 17.671], [2.816, 6.513, 23.513], [6.458, 4.831, 19.899], [4.568, 0.938, 21.697], [9.816, 5.072, 21.988], [8.068, 6.19, 21.693], [6.319, 1.26, 23.51], [10.288, 2.423, 18.957], [7.919, 9.26, 19.283], [4.568, 7.66, 23.084], [7.802, 5.994, 18.909], [1.06, 8.914, 21.501], [8.07, 3.664, 21.504], [2.971, 10.307, 19.848], [6.759, 4.664, 14.583], [9.692, 1.071, 16.01], [1.067, 0.941, 21.695], [2.815, 5.073, 21.991], [4.567, 6.187, 21.698], [1.074, 4.023, 19.4], [9.616, 4.739, 19.902], [6.32, 3.702, 23.459], [2.79, 2.642, 19.547], [8.07, 0.941, 21.692], [4.647, 5.094, 17.862], [9.907, 9.969, 19.739], [1.067, 3.663, 21.508], [2.814, 8.953, 23.452], [6.318, 6.512, 23.511], [8.07, 2.408, 23.086], [6.318, 5.074, 21.988], [5.518, 5.31, 15.855], [4.569, 8.912, 21.501], [4.231, 2.438, 17.41], [2.743, 7.812, 19.549], [2.618, 3.045, 16.114], [5.44, 7.248, 15.244], [8.194, 0.967, 18.377], [6.563, 7.676, 19.3], [8.07, 7.66, 23.084], [0.556, 9.003, 17.614], [9.814, 3.7, 23.462], [6.226, 0.977, 17.403], [4.617, 3.629, 19.238], [1.064, 7.661, 23.085], [2.942, 5.051, 19.908], [9.815, 6.508, 23.513], [9.818, 10.322, 21.986], [9.818, 1.257, 23.513], [1.066, 6.188, 21.697], [4.516, 8.995, 19.359], [9.154, 7.533, 19.261], [6.236, 2.368, 19.001], [10.332, 0.705, 17.775], [2.818, 3.702, 23.463], [1.067, 2.407, 23.09], [3.149, 3.209, 12.521], [1.708, 1.31, 17.327], [1.942, 4.437, 17.559], [6.565, 1.427, 15.456], [3.815, 4.381, 15.338], [8.178, 4.092, 17.835], [7.336, 2.478, 12.531], [10.176, 0.086, 13.883], [7.04, 9.451, 17.305], [3.45, 8.583, 14.788], [0.913, 6.247, 18.727], [6.052, 6.376, 12.595], [3.113, 1.116, 18.507], [0.735, 5.446, 16.396], [6.145, 7.886, 16.924], [8.619, 3.354, 15.478], [6.412, 1.216, 13.576], [7.735, 0.014, 10.097]]}, "structure_after_r2SCAN": {"cell_angstrom": [10.5, 10.5, 29.0], "elements": "O Si Si O O Si Si O O Si O O Si O O O O O Si O O O O O O O O O Si O O Si O O O Si Si O O O Si O O O Si O O Si O O Si Si Si O Si O O O O Si O O Si Si Si O Si Si O O O O Hf Hf O Hf Hf O O O Hf Hf O O O O O O O O O O Hf O O O Hf Hf Hf O O O O O O Hf O Hf O O O O O O O O O Hf Hf Hf O O O Hf O O O Hf O O Hf Hf Hf O O Hf O O Hf O O Hf O Hf O O O O O O O Sr O Sr O Sr Ga Ga Ga Sr Ga O", "tags": "100010111110100100110000101010101110111100001000010111000110101000100110121112112212122212122221121221112221121211222221211111121211212222111122111111111111111111", "positions_angstrom": [[0.528, 10.527, 10.298], [2.773, 7.508, 6.368], [5.548, 6.995, 7.172], [3.584, 1.217, 8.113], [4.507, 0.96, 12.965], [3.217, 6.475, 8.878], [10.217, 4.988, 10.88], [2.447, 2.693, 9.951], [3.288, 0.227, 10.324], [2.477, 7.491, 11.864], [8.03, 2.49, 9.64], [2.497, 7.604, 7.967], [3.128, 1.795, 13.098], [8.548, 8.969, 6.21], [0.393, 4.509, 6.947], [9.215, 8.964, 11.792], [6.854, 7.806, 7.684], [10.115, 5.268, 9.31], [3.624, 1.613, 9.632], [3.573, 7.105, 12.907], [9.142, 8.653, 8.78], [6.147, 5.694, 6.41], [2.276, 0.732, 5.98], [8.913, 0.657, 7.747], [1.297, 4.71, 11.203], [10.33, 0.14, 5.603], [1.819, 1.073, 12.326], [8.212, 4.478, 7.654], [1.94, 10.461, 11.151], [4.796, 1.503, 5.83], [9.328, 3.756, 11.417], [2.027, 4.667, 6.9], [2.889, 6.918, 10.389], [2.364, 9.128, 11.907], [5.032, 2.259, 10.127], [0.05, 9.358, 9.201], [5.364, 3.832, 9.858], [5.884, 10.741, 19.408], [6.676, 8.322, 11.186], [9.873, 7.27, 15.573], [6.69, 4.342, 7.111], [7.545, 0.778, 5.487], [4.416, 7.71, 6.216], [2.776, 3.269, 6.491], [7.615, 9.544, 11.406], [5.593, 3.934, 8.253], [2.401, 5.958, 5.932], [9.656, 5.201, 7.762], [9.346, 6.672, 7.151], [7.389, 10.423, 12.775], [8.824, 0.057, 6.215], [2.684, 3.896, 11.024], [10.202, 7.702, 11.486], [0.509, 8.058, 10.095], [1.202, 10.078, 6.308], [2.55, 5.073, 8.388], [4.798, 6.534, 8.532], [9.411, 6.284, 11.464], [4.08, 4.651, 10.472], [6.364, 1.635, 6.244], [6.664, 4.322, 10.715], [6.475, 1.238, 7.826], [7.834, 3.194, 11.109], [3.366, 1.736, 6.597], [7.773, 1.135, 8.809], [0.888, 9.844, 7.898], [0.446, 8.496, 15.77], [8.456, 7.984, 7.476], [6.737, 3.186, 5.999], [0.749, 9.454, 14.543], [0.948, 7.225, 12.421], [1.851, 8.677, 5.714], [2.689, 6.843, 17.768], [4.221, 2.988, 22.612], [6.827, 6.795, 16.676], [7.914, 3.45, 18.951], [0.338, 8.644, 19.049], [2.47, 1.84, 23.037], [2.64, 1.847, 14.593], [0.511, 4.289, 14.822], [2.467, 10.906, 21.509], [5.973, 10.904, 21.508], [1.817, 7.489, 15.912], [4.22, 4.241, 21.031], [4.167, 10.933, 17.378], [5.972, 9.531, 22.978], [9.47, 9.53, 22.989], [7.731, 9.493, 21.026], [4.112, 8.325, 17.195], [2.468, 7.092, 23.038], [6.108, 5.406, 19.441], [4.22, 1.516, 21.222], [9.468, 5.65, 21.514], [7.72, 6.769, 21.218], [5.971, 1.839, 23.036], [9.952, 2.989, 18.487], [7.606, 9.792, 18.841], [4.22, 8.239, 22.609], [7.527, 6.507, 18.51], [0.712, 9.493, 21.026], [7.722, 4.243, 21.029], [2.605, 10.838, 19.395], [6.488, 5.046, 14.232], [9.388, 1.536, 15.607], [0.719, 1.52, 21.22], [2.467, 5.652, 21.516], [4.219, 6.766, 21.223], [0.73, 4.592, 18.908], [9.248, 5.31, 19.416], [5.972, 4.281, 22.984], [2.426, 3.205, 19.089], [7.722, 1.52, 21.217], [4.324, 5.62, 17.429], [9.61, 10.522, 19.244], [0.719, 4.241, 21.033], [2.466, 9.532, 22.977], [5.97, 7.091, 23.036], [7.722, 2.986, 22.611], [5.97, 5.653, 21.513], [5.271, 5.793, 15.499], [4.221, 9.491, 21.026], [3.956, 2.95, 17.052], [2.438, 8.346, 19.081], [2.384, 3.504, 15.694], [5.264, 7.711, 14.862], [7.875, 1.496, 17.98], [6.246, 8.219, 18.836], [7.722, 8.239, 22.609], [0.254, 9.449, 17.122], [9.466, 4.278, 22.987], [5.889, 1.471, 17.124], [4.286, 4.173, 18.827], [0.717, 8.24, 22.61], [2.614, 5.595, 19.43], [9.467, 7.087, 23.038], [9.47, 10.901, 21.511], [9.47, 1.836, 23.038], [0.718, 6.767, 21.222], [4.177, 9.512, 18.89], [8.847, 8.083, 18.826], [5.905, 2.896, 18.683], [10.024, 1.23, 17.39], [2.47, 4.281, 22.988], [0.719, 2.986, 22.615], [3.188, 3.27, 12.414], [1.373, 1.846, 16.923], [1.573, 4.964, 17.034], [6.317, 1.838, 15.182], [3.583, 4.832, 14.944], [7.792, 4.563, 17.388], [7.391, 2.495, 12.466], [9.875, 0.542, 13.548], [6.745, 9.967, 16.882], [3.311, 9.096, 14.49], [0.617, 6.782, 18.322], [5.831, 6.492, 12.318], [2.772, 1.653, 18.096], [0.594, 5.892, 15.625], [5.892, 8.373, 16.555], [8.34, 3.746, 15.09], [6.288, 1.289, 13.427], [7.701, 0.047, 10.05]]}, "run_times": ["melt and quench of 2 cells with the learned potential PET-MAD, 64 runs (162 atoms): 2,303 to 5,479 s each on 4 vCPUs (AMD EPYC, Intel Xeon).", "r²SCAN relaxation, 128 runs (162 atoms): 106 to 926 s each on 16 vCPUs (AMD EPYC, Intel Xeon).", "HSE06 single point, 4 runs (162 atoms): 407 to 569 s each on 16 vCPUs (AMD EPYC)."]}